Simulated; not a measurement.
{"fragment": "CH3CCHCCH3", "formula": "C5H7", "face": "CoSi(100)", "about": "Part of a network of reactions for the thermal atomic layer deposition of CoSi on itself. The slab was cut from the crystal at rev-vdW-DF2's lattice (a = 4.419 Å), and is 7.5 Å thick, with its lowest 50% of atoms held and Co and Si outermost. In rev-vdW-DF2 it had the lowest surface energy, by only 1 to 3%, of 29 endings of 6 low-index faces that aren't polar, each in its smallest cell, at chemical potentials midway between those of the film's equilibria with its two neighbouring solids. In rev-vdW-DF2's tests of this slab with Cl, CO and an adatom, a finer k-mesh than the energies' moved an energy of adsorption by up to 0.008 eV (0.5%), a wider cell (where the site was the same) by 0.005 eV (0.3%), and more held layers by 0.01 eV (0.7%), where the percentages are of those energies' mean size. The clean slab has no moment in rev-vdW-DF2, but r²SCAN+rVV10 has a magnetic state that is 20 meV an atom lower, which isn't used.", "method": "Plane-wave PAW DFT. rev-vdW-DF2 made the structures and vibrations, from starts that learned potentials proposed, and r²SCAN+rVV10, optB88-vdW and RPBE are single points on those structures. optB88-vdW is close kin to rev-vdW-DF2, so their agreement shows little, and RPBE has no dispersion, so it binds large fragments too weakly. A star marks what is adsorbed. Each fragment is alone in its cell on a clean face, where a film that grows is crowded and rough. Energies are electronic, with no zero-point energy unless they say so. The slab is Co48Si48, with its lowest 48 atoms held, in a cell of 1.17 nm² by 25 Å, with a dipole correction. Its k-mesh is 2×2 shifted for structures and 3×3 for energies, which are extrapolated from a Gaussian smearing of 0.2 eV. Each energy had a search for lower electronic states. rev-vdW-DF2's also tested for a magnet, and the other methods have spin only where it found one. Free molecules and solids were relaxed in rev-vdW-DF2 too, in cells and meshes of their own, and each method has one cutoff for them and the slab. Atoms count as bonded within 1.22 times the sum of their covalent radii plus 0.1 Å, and hollows of different stacking aren't told apart. Wavenumbers are with the slab held still, so by the reduced mass the stretch of a bond to one of its atoms is too low, by up to about half where that atom is much the lighter.", "search": "The learned potential PET-MAD relaxed 112 starts, which were made by docking it at random sites. It then tried 96 changes to the lowest. Another learned potential relaxed 144 more starts. DFT relaxed 5 of the proposed structures.", "known_errors": ["Against 9 binding energies of H, O and small molecules on Ru, Rh and Ir, derived from measurements, the mean absolute error was 0.33 eV (29% of the mean size) in rev-vdW-DF2, 0.49 (43%) in r²SCAN+rVV10, 0.33 (29%) in optB88-vdW and 0.29 (25%) in RPBE. In rev-vdW-DF2, all of them were too strong. RPBE's error is mostly that of NH₃ and two alkanes, which it binds too weakly or not at all. In rev-vdW-DF2, 7 differences between them of over 0.2 eV (0.61 on average) were 25% off, and 100% had the right sign. So rev-vdW-DF2 missed our pass mark (0.2 eV and 25%, with differences under 50% off and 85% right in sign). Trends between faces are barely tested. No measured case had a halogen, a precursor or a large ligand, or was on Mo or a compound.", "A random 75 early fragments were searched again, about three times as hard and from another seed. In rev-vdW-DF2 that found a state over 0.1 eV lower (3% of a mean formation energy) in 6 of them, by at most 0.8 eV. The larger ones among them had had about 50 to 65 starts on PET-MAD, where later ones have 112."], "first_starts_that_became_something_else_on_PET-MAD": {"cyclo[C(CH3)C(CH3)CH]*": 4, "CH3CCCCH3* + H*": 3, "CH3CHCCCH3*": 1}, "formation_energy_eV": {"reaction": "5 CH4(g) → CH3CCHCCH3* + 6.5 H2(g)", "rev-vdW-DF2": 4.38, "r²SCAN+rVV10": 4.86, "optB88-vdW": 4.44, "RPBE": 6.25, "range": "1.87 eV, 38% of their mean size (0.48 eV without RPBE)", "signs": "agree"}, "in_rev-vdW-DF2": {"bonded": "C to 1 Co and 1 Si (×2); C to 1 Co", "bonds_to_the_slab_Å": {"C5–Si(s)": [1.89], "C5–Co(s)": [2.05], "C6–Co(s)": [2.1], "C8–Si(s)": [1.93], "C8–Co(s)": [2.07]}, "own_bonds_Å": {"C1–C5": 1.5, "C5–C6": 1.43, "C6–C8": 1.51, "C8–C9": 1.53}, "bader_charge_e": -1.57, "bader_charges_e": {"C1": 0.04, "C5": -0.77, "C6": -0.12, "C8": -0.75, "C9": 0.01}, "work_function_eV": {"clean": 4.79, "with_it": 4.38}, "d_band_centre_of_the_bonded_atoms_when_clean_eV": -1.2, "largest_move_of_a_slab_atom_Å": 0.21, "wavenumbers_cm-1": "109 149 167 208 219 277 305 307 363 437 473 499 601 801 883 946 967 998 1017 1082 1104 1184 1307 1330 1349 1383 1414 1414 1427 2713 2904 2917 2937 2957 2976 2977", "poses_and_their_eV_above_it_on_the_structures_mesh": [["C to 1 Co and 1 Si (×2); C to 1 Co", 0.0], ["C to 1 Co and 1 Si (×2); C to 1 Co", 0.03], ["C to 1 Co; C to 1 Si", 0.06], ["C to 1 Si; C to 1 Co", 0.06], ["C to 1 Co (×2); H to 1 Co; C to 1 Co and 1 Si", 0.12]], "structure_Å": "C1 0.00 0.00 2.64; H2 -0.86 -0.60 2.29; H3 0.47 -0.55 3.47; H4 -0.39 0.95 3.04; C5 1.00 0.24 1.55; C6 1.90 1.36 1.56; H7 1.73 2.15 2.32; C8 3.33 1.14 1.14; C9 4.03 0.20 2.12; H10 3.62 -0.84 2.06; H11 3.85 0.54 3.15; H12 5.12 0.14 1.96; Si(s) 1.44 -0.88 0.09; Co(s) 0.52 1.46 -0.02; Co(s) 2.98 0.66 -0.84; Si(s) 4.50 2.36 0.19"}, "run_times": ["a search for a fragment's poses with the learned potential PET-MAD (108 atoms): 1,010 s on 16 vCPUs (AMD EPYC).", "relaxations with a learned potential, and not DFT (108 atoms): 23 s on one shared H100.", "rev-vdW-DF2 relaxation of a slab, 6 runs (96 to 108 atoms): 26 to 1,115 s each on 16 vCPUs (AMD EPYC).", "rev-vdW-DF2 single point on a slab, with a search for lower electronic states, 3 runs (96 to 108 atoms): 18 to 847 s each on 16 vCPUs (AMD EPYC).", "r²SCAN+rVV10 single point on a slab, with a search for lower electronic states, 2 runs (96 to 108 atoms): 173 to 339 s each on 16 vCPUs (AMD EPYC).", "optB88-vdW single point on a slab, with a search for lower electronic states, 2 runs (96 to 108 atoms): 42 to 85 s each on 16 vCPUs (AMD EPYC).", "RPBE single point on a slab, with a search for lower electronic states, 2 runs (96 to 108 atoms): 36 to 78 s each on 16 vCPUs (AMD EPYC).", "rev-vdW-DF2 force constants of an adsorbate by finite differences in the DFT code, 2 runs (108 atoms): 867 to 948 s each on 16 vCPUs (AMD EPYC)."]}